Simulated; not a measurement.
{"formula": "SrTl2Po2", "space_group": "R-3m", "property": "orbital make-up of the electronic states", "method": {"name": "r²SCAN+rVV10, with Löwdin's projections of the states", "program": "our DFT code", "known_error": "In our tests on 61 crystals, our DFT code and VASP agreed within 0.05 eV on a centre and 1 point on a share nine times in ten, but another choice of orbitals often changes a share by 10 to 60% of itself, and typically moves a centre by 0.1 eV, or by 0.3 for an early metal's d and 0.7 for a metal's p."}, "notes": ["Our DFT code projects the states on free atoms' orbitals, made orthogonal by Löwdin's method, and our own script averages over energy, so counts and shares are approximate.", "A shell's centre is the mean energy of the middle 80% of its filled states, over all its element's atoms, and its marks are the means around their 10% and 90% points. Its count includes its share of the bonds, so a formally empty shell has one too.", "Energies are from the valence-band top, and states are counted down to −17 eV. A shell may have gaps between its marks, so its centre is a mean and needn't be a level. Weight in a distant band can pull a mark far out, and the centre too.", "The shares of the highest filled and the lowest empty state are means over any states that are degenerate with them. Those within 0.3 eV can differ, since a flatter band nearby can outweigh that state.", "The rest of the states lies in shells that aren't named, such as most elements' outer s, or in no orbital, as between the atoms. Most metals' empty p shells aren't projected on, so their neighbours' counts and shares take in part of that weight.", "The empty d shell of Sr is projected on for the shares, and not for the counts.", "The d shell of Sr is wide enough to take in part of the neighbours' states, so its weight in the filled states can be too high.", "These states are calculated without spin–orbit coupling, which would split Po 6p and Tl 6p, and could mix or swap the make-up of the band edges.", "The remaining notes are on the crystal's structure and ground state.", "Nearly all the compounds of Po from which the hull is built are copies of like elements' compounds, so a missing competing phase is likelier than usual.", "The ground state's two gaps alone don't show whether spin–orbit coupling has inverted the bands.", "Without spin–orbit coupling, the gap in r²SCAN+rVV10 of a compound of Pb, Bi or Po can be far wider than the real one, as it is in PbTe and Bi₂Te₃.", "With spin–orbit coupling a gap in r²SCAN+rVV10 is usually too narrow, unless the bands are inverted, so it needn't be nearer the real one than the gap without."], "structure": {"cell": {"a": 4.832, "c": 28.005}, "sites": [["Sr", "3a", 0, 0, 0], ["Tl", "6c", 0, 0, 0.201], ["Po", "6c", 0, 0, 0.4037]], "relaxed_in": "r²SCAN+rVV10", "starting_structure": "a guess, made by putting other elements into another crystal's structure, with its cell estimated from like compounds, by learned potentials and a fit to DFT's volumes"}, "values": {"filled_shells": {"Tl 6s": {"electrons_per_atom": 1.7, "centre_eV": -5.64, "lower_mark_eV": -7.2, "upper_mark_eV": -1.5}, "Tl 6p": {"electrons_per_atom": 1.3, "centre_eV": -3.61, "lower_mark_eV": -11.0, "upper_mark_eV": -1.4}, "Po 6p": {"electrons_per_atom": 4.8, "centre_eV": -1.96, "lower_mark_eV": -4.0, "upper_mark_eV": -1.0}}, "shares_within_0.3_eV_of_the_valence_band_top_percent": {"Po 6p": 73, "Tl 6s": 19, "Sr 4d": 3, "Tl 6p": 3, "the rest": 2}, "shares_within_0.3_eV_of_the_conduction_band_bottom_percent": {"Tl 6p": 58, "Po 6p": 9, "Sr 4d": 8, "Tl 6s": 7, "the rest": 18}, "shares_of_the_highest_filled_state_percent": {"Po 6p": 76, "Tl 6s": 21, "the rest": 3}, "shares_of_the_lowest_empty_state_percent": {"Tl 6p": 53, "Sr 4d": 10, "Tl 6s": 8, "Po 6p": 6, "the rest": 23}}, "ground_state": {"method": "r²SCAN+rVV10", "program": "our DFT code", "energy_above_hull_meV_per_atom": 20, "magnetic_order": "none"}, "run_times": {"this_property": ["Our DFT code, r²SCAN+rVV10 single point with density of states, 2 runs (5 atoms, 6×6×6 k-mesh, 14×14×14 k-mesh for the density of states): 15 to 27 s each on 16 vCPUs (Intel Xeon).", "Of these, the runs added for the analysis of the shells (methods run: r²SCAN+rVV10) used 7.2 vCPU-minutes.", "Of these, the runs added for the analysis of the band edges (methods run: r²SCAN+rVV10) used 4.0 vCPU-minutes.", "A calculation may also rest on runs that weren't added for it."]}}